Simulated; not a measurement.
{"formula": "Mg3HfTi2N6", "space_group": "C2/m", "property": "relaxed structure and formation energy", "method": {"name": "r²SCAN", "program": "dft", "known_error": "On compounds other than oxides and halides in our tests, it missed measured formation enthalpies by 0.06 eV per atom and volumes by 1.6% on average. Its competing phases and elements may have used one too. Put on one zero, their energies agreed within 0.13 meV per atom in nine of ten, but about one magnetic run in fifty ended in another state."}, "notes": ["A learned potential took the relaxation's first steps, and DFT finished it. No distortion of lower symmetry was looked for, except any that an order of spins or orbitals brings, so the crystal may be unstable against one.", "The values with spin–orbit coupling rest on a further run, with no atom moved. All the others leave it out.", "The hull is built from a list of measured and predicted phases of these elements, in the same method. Most of those were relaxed by a learned potential and then loosely by DFT, which in a few left the potential's cell as it was.", "In our tests the cohesive energies of 22 transition metals missed by 0.4 eV per atom on average, and a compound carries its elements' errors in proportion.", "A label such as Mg1 counts that element's sites, in the structure's order.", "The formation energy is relative to hcp Mg, hcp Hf, ω-Ti (lower in r²SCAN than its usual form) and N₂ molecules.", "Our list of phases has no other structure of this formula, so none was compared."], "structure": {"cell": {"a": 5.317, "b": 9.214, "c": 5.332, "beta": 109.37}, "sites": [["Mg", "2a", 0, 0, 0], ["Mg", "4g", 0, 0.3308, 0], ["Hf", "2d", 0, 0.5, 0.5], ["Ti", "4h", 0, 0.1667, 0.5], ["N", "4i", 0.2351, 0, 0.7334], ["N", "8j", 0.2484, 0.3287, 0.7314]], "relaxed_in": "r²SCAN", "before_relaxation": {"source": "a calculated one from the Alexandria database", "space_group": "C2/m", "cell": {"a": 5.345, "b": 9.263, "c": 5.365, "beta": 109.35}, "sites": [["Mg", "2a", 0, 0, 0], ["Mg", "4g", 0, 0.3309, 0], ["Hf", "2d", 0, 0.5, 0.5], ["Ti", "4h", 0, 0.1666, 0.5], ["N", "4i", 0.2356, 0, 0.7331], ["N", "8j", 0.248, 0.3291, 0.7312]]}}, "values": {"formation_energy_eV_per_atom": -1.582, "energy_above_hull_meV_per_atom": 21, "cohesive_energy_eV_per_atom": 5.71, "band_gap_eV": 0.86, "gap_is_direct": false, "least_direct_gap_eV": 1.66, "density_g_per_cm3": 5.81, "volume_Å3_per_atom": 10.27, "magnetic_order": "none", "formation_energy_with_spin_orbit_eV_per_atom": -1.582, "band_gap_with_spin_orbit_eV": 0.84, "least_direct_gap_with_spin_orbit_eV": 1.65, "dimensions_of_bonding": 3, "is_polar": false, "nearest_neighbours_Å": {"Ti–N": 2.1, "Hf–N": 2.16, "Mg–N": 2.17}, "neighbours": {"Mg1": "6 N (2 at 2.18 and 4 at 2.25 Å) [MgN₆ octahedron, angles 86 to 94°]", "Mg2": "6 N (2 at 2.17, 2 at 2.25 and 2 at 2.26 Å) [MgN₆ octahedron, angles 86 to 95°]", "Hf": "6 N (4 at 2.16 and 2 at 2.17 Å), 6 Ti at 3.07 Å and 6 Mg (2 at 3.08 and 4 at 3.09 Å) [HfN₆ octahedron, angles 86 to 94°]", "Ti": "6 N (4 at 2.10 and 2 at 2.11 Å), 6 Mg (2 at 3.06 and 4 at 3.08 Å), 3 Hf at 3.07 Å and 3 Ti at 3.07 Å [TiN₆ octahedron, angles 86 to 92°]", "N1": "2 Ti at 2.11 Å, 1 Hf at 2.17 Å and 3 Mg (1 at 2.18 and 2 at 2.26 Å)", "N2": "2 Ti at 2.10 Å, 1 Hf at 2.16 Å and 3 Mg (1 at 2.17 and 2 at 2.25 Å)"}, "shortest_distances_of_other_pairs_Å": {"Mg–Mg": 3.05}, "lowest_mixture_of_other_formulas": [{"formula": "MgTiN2", "space_group": "R-3m", "share_of_atoms": 0.667, "formation_energy_eV_per_atom": -1.564, "structure_is_from": "the Materials Project"}, {"formula": "MgHfN2", "space_group": "I4_1/amd", "share_of_atoms": 0.333, "formation_energy_eV_per_atom": -1.68, "structure_is_by_analogy": true}], "energy_above_that_mixture_meV_per_atom": 21}, "notes_on_the_results": {"notes": ["Through its 6 N, each Mg shares edges with 6 Mg, 2 Hf and 4 Ti, and corners with 2 Hf and 4 Ti. Through its 6 N, Hf shares edges with 6 Mg and 6 Ti, and corners with 6 Mg. Through its 6 N, Ti shares edges with 6 Mg, 3 Hf and 3 Ti, and corners with 6 Mg.", "No lower state came from starting with parallel or opposed spins.", "The band gap is indirect, from Γ to the zone-boundary point k = (0, 1, 0). The least direct gap lies at the zone-boundary point k = (0.5, 0.5, −0.5). Here k is in the reciprocal axes of the conventional cell.", "At its size, the gap in r²SCAN is typically 20 to 40% too narrow, by our tests, and can be under half the real one."]}, "run_times": {"relaxation_and_ground_state": ["The learned potential PET-MAD, first guess at the structure, which DFT may not use (12 atoms): 12 s on 4 vCPUs (AMD EPYC).", "r²SCAN single point, 5 runs (12 atoms): from 11 s (96 k-points, light settings) to 23 s (288 k-points) on 4 vCPUs (AMD EPYC), summing to 76 s.", "r²SCAN relaxation (12 atoms, 160 k-points, 6 steps): 9 s on 16 vCPUs (AMD EPYC).", "r²SCAN single point with band energies (12 atoms, 192 k-points, bands at 282 k-points): 11 s on 16 vCPUs (AMD EPYC).", "r²SCAN single point with band energies (12 atoms, 192 k-points, bands at 28 k-points): 15 s on 4 vCPUs (AMD EPYC).", "r²SCAN+SOC single point with band energies (12 atoms, 96 k-points, bands at 11 k-points): 11 s on 16 vCPUs (AMD EPYC).", "Together these used 15 vCPU-minutes."]}}